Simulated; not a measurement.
{"material": "amorphous Ti₃₉Hf₃₇Zr₂₄ oxide", "nominal_atomic_percent": {"Hf": 12.33, "O": 66.67, "Ti": 13.0, "Zr": 8.0}, "how_its_cells_were_made": "The learned potential PET-MAD-S 1.6 cooled 6 melts of about 100 atoms (starting temperature 4000 to 4500 K) at 87 to 99 K/ps, with its pressure corrected to DFT's, to 45% of their starting temperature, and then to 300 K in a few ps. VASP, in r²SCAN+rVV10 without spin, then relaxed each glass's atoms and volume at 0 K. Springs kept the hot anions from pairing. So fast a quench leaves more disorder than a real glass has, and the composition may really crystallise or unmix.", "cell": "Number 2 of 6. One cell's values scatter about the glass's.", "atoms_in_the_cell": {"Hf": 12, "O": 66, "Ti": 13, "Zr": 8}, "structure": {"method": "A learned potential's quench, last relaxed in r²SCAN+rVV10 by our DFT code.", "cubic_cell_side_angstrom": 10.645, "positions_angstrom": {"Hf": [[10.25, 7.91, 6.1], [4.91, 10.63, 6.63], [4.68, 9.91, 9.71], [4.13, 4.99, 7.12], [2.68, 7.83, 1.25], [5.75, 1.0, 1.98], [7.47, 7.82, 10.55], [0.33, 0.4, 7.84], [7.64, 3.01, 7.83], [7.89, 0.57, 10.12], [9.36, 5.87, 8.46], [9.11, 4.8, 5.2]], "O": [[5.59, 4.68, 2.24], [8.89, 9.34, 10.45], [3.13, 5.9, 1.0], [2.75, 8.34, 3.3], [4.57, 4.53, 5.26], [9.96, 1.63, 3.16], [8.58, 4.0, 1.1], [4.29, 9.0, 7.8], [5.46, 3.47, 7.52], [4.04, 1.6, 5.69], [0.4, 4.84, 9.51], [5.41, 2.14, 3.58], [7.64, 1.53, 1.44], [6.55, 1.3, 6.63], [3.09, 8.92, 10.23], [1.75, 0.32, 4.31], [2.7, 3.42, 0.27], [0.11, 7.43, 8.07], [5.68, 8.07, 9.64], [6.81, 6.1, 0.64], [9.77, 4.02, 7.36], [4.86, 4.6, 9.83], [8.13, 5.52, 3.67], [2.88, 3.7, 8.37], [9.31, 9.8, 2.71], [8.99, 6.33, 6.52], [8.81, 1.26, 8.12], [0.07, 3.87, 4.49], [1.79, 9.98, 6.99], [6.71, 2.29, 9.56], [7.98, 7.77, 2.05], [7.8, 7.36, 8.56], [9.7, 1.31, 0.04], [0.37, 8.97, 4.33], [3.22, 1.01, 10.46], [0.99, 1.96, 9.07], [6.15, 10.38, 0.37], [6.54, 9.27, 6.33], [5.1, 2.62, 0.86], [7.59, 3.61, 5.83], [9.41, 6.71, 10.42], [2.62, 5.22, 3.41], [0.36, 3.3, 1.11], [4.49, 0.85, 8.39], [8.65, 8.13, 4.67], [5.63, 7.51, 4.07], [6.3, 10.03, 3.23], [2.77, 2.57, 3.03], [6.93, 10.13, 8.59], [10.65, 6.41, 4.62], [8.35, 0.3, 5.11], [0.56, 8.47, 1.48], [7.85, 4.57, 9.09], [1.48, 7.17, 10.18], [3.99, 0.09, 2.53], [0.73, 9.66, 9.34], [1.81, 7.7, 6.11], [0.0, 5.92, 2.03], [5.53, 6.44, 7.14], [3.07, 6.41, 8.28], [9.6, 9.68, 7.02], [0.76, 1.97, 6.6], [1.92, 4.67, 6.38], [3.98, 9.74, 5.02], [4.69, 8.11, 1.66], [1.14, 0.55, 1.53]], "Ti": [[9.41, 2.26, 1.53], [10.55, 8.37, 10.38], [7.89, 10.55, 6.92], [0.97, 3.38, 7.58], [7.97, 9.68, 3.96], [3.37, 1.18, 3.92], [6.16, 7.93, 7.79], [4.7, 8.86, 3.32], [2.16, 9.1, 4.96], [1.6, 1.79, 0.22], [10.16, 4.9, 0.7], [0.29, 0.14, 3.07], [1.37, 5.08, 4.65]], "Zr": [[6.6, 6.37, 2.77], [2.44, 5.29, 9.84], [4.32, 2.58, 9.49], [3.65, 4.11, 2.08], [6.53, 4.16, 0.24], [9.85, 7.61, 2.95], [2.15, 8.26, 8.27], [5.67, 2.93, 5.38]]}}, "density": {"method": "The volume that VASP's r²SCAN+rVV10 gave after the learned potential's quench.", "known_error": "It was 4% from the measured density (root mean square) in 45 oxide glasses and dense films.", "g_per_cm3": 6.26}, "thermal_conductivity": {"method": "Calculated by the harmonic theory of Allen and Feldman, in r²SCAN+rVV10 without spin, by our plane-wave PAW DFT code. That relaxed the cell's atoms again at its volume, to 0.003 eV/Å, and found its force constants by perturbation theory, at 500 eV and Γ. They were interpolated to 4×4×4 wavevectors, with the long-ranged forces of the Born charges. A mode's diffusivity sums its couplings to the others by the heat flux, and we gave that sum's delta function a Gaussian's standard deviation of 1.2 meV, which is four spacings of the lower half of the modes. The modes have Bose–Einstein statistics, and the structure is frozen at every temperature. Anharmonicity, the long free paths of sound waves, any electrons' heat and a film's interfaces are left out.", "known_error": "It usually reads low, and it failed its check on films. For about 55 bulk oxide glasses at room temperature, it gave a median 0.8 of the measured value, and 0.65 to 1.1 for eight in ten. About a quarter of those were measured as diffusivities, which we multiplied by our own heat capacities. For 19 oxide and nitride films the median was 0.8 too, but that range was 0.5 to 1.6, and it predicted the changes between one laboratory's films no better than assuming none. In–Zn and In–Ga–Zn oxides read 0.45 to 0.75, and no oxide of Hf or Zr could be checked. Other temperatures are nearly unchecked, and the cold values can be much lower still, as Si₃N₄'s was at 100 K.", "at_300_k_w_per_m_k": 0.856, "along_x_y_and_z_at_300_k_w_per_m_k": [0.86, 0.867, 0.841], "by_temperature_w_per_m_k": {"100 K": 0.4, "150 K": 0.567, "200 K": 0.694, "250 K": 0.788, "300 K": 0.856, "400 K": 0.943, "500 K": 0.992, "600 K": 1.02}}, "dielectric_response": {"method": "Perturbation theory in r²SCAN+rVV10 by our DFT code, on a shifted 2×2×2 mesh, with the ions' part from the harmonic modes at Γ. One soft mode can dominate that part in a cell.", "known_error": "These weren't themselves checked against measurements. In 356 oxide cells both constants were a median 2% above those of a method in VASP, whose static constant erred by about 25% against measured oxides. That one was 1.6 to 1.8 times too high for five of nine films with much La or Zr, and only 0.4 to 0.6 of the four highest measured constants, those of Nb₂O₅, SrTa₂O₆, LaLuO₃ and a bismuth borate.", "electronic_dielectric_constant": 4.71, "static_dielectric_constant": 21.5, "mean_born_charges_e": {"Hf": 5.13, "O": -2.5, "Ti": 4.73, "Zr": 5.21}}, "run_times": ["r²SCAN+rVV10 relaxation, perturbation theory with a field and Allen–Feldman sums in our DFT code (99 atoms): 774 s on 16 vCPUs (AMD EPYC)."]}